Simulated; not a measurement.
{"formula": "Ba2ZnGaN", "space_group": "P2_1/m", "property": "electric field gradients and quadrupole couplings", "method": {"name": "r²SCAN+rVV10", "program": "dft", "known_error": "In our tests on 74 crystals, none a known magnet or with a U, 83 quadrupole couplings lay typically 10% from the measured ones, but small ones can be far off, and in four salts with nearly degenerate d orbitals Fe's Mössbauer splittings were mostly 1.6 to 3 times too large."}, "notes": ["The gradients are for atoms at rest. Vzz is the tensor's principal value of largest size. A coupling is the size of eQVzz/h, for the isotope's tabulated quadrupole moment Q (Stone, IAEA, INDC(NDS)-0833, 2021). A site's number counts its element's sites in the structure's order.", "The gradients are those of the magnetic state, whose order, uneven filling of the orbitals or slight distortion can give a site a gradient or an asymmetry that the structure's symmetry forbids. Where it makes a site's atoms differ, the largest is given. An NQR line leaves out the hyperfine field of that order, which would split it.", "The remaining notes are on the crystal's structure and ground state.", "r²SCAN+rVV10 can give a metal moments that are too large, or that the real one lacks, and can choose the wrong order."], "caution": "Some of these results are doubtful; see the notes after them.", "values": {"sites": {"Ba1": {"Vzz_1e21_V_per_m2": 6.77, "asymmetry": 0.92, "isotope": "137Ba", "quadrupole_coupling_size_MHz": 38.6, "highest_NQR_line_MHz": 21.9}, "Ba2": {"Vzz_1e21_V_per_m2": 5.77, "asymmetry": 0.16, "isotope": "137Ba", "quadrupole_coupling_size_MHz": 32.9, "highest_NQR_line_MHz": 16.5}, "Zn": {"Vzz_1e21_V_per_m2": -14.5, "asymmetry": 0.53, "isotope": "67Zn", "quadrupole_coupling_size_MHz": 42.8, "highest_NQR_line_MHz": 12.3}, "Ga": {"Vzz_1e21_V_per_m2": -9.88, "asymmetry": 0.27, "Vzz_axis": "at 50° to its shortest bond (to Zn)", "isotope": "69Ga", "quadrupole_coupling_size_MHz": 40.9, "highest_NQR_line_MHz": 20.7}, "N": {"Vzz_1e21_V_per_m2": 1.53, "asymmetry": 0.28, "isotope": "14N", "quadrupole_coupling_size_MHz": 0.754, "highest_NQR_line_MHz": 0.618}}}, "structure": {"cell": {"a": 7.631, "b": 4.036, "c": 9.299, "beta": 109.45}, "sites": [["Ba", "2e", 0.1872, 0.25, 0.3793], ["Ba", "2e", 0.1959, 0.25, 0.962], ["Zn", "2e", 0.5563, 0.25, 0.7533], ["Ga", "2e", 0.6683, 0.25, 0.2964], ["N", "2e", 0.8231, 0.25, 0.8299]], "relaxed_in": "r²SCAN+rVV10", "starting_structure": "a calculated one from the Alexandria database"}, "ground_state": {"method": "r²SCAN+rVV10", "program": "dft", "energy_above_hull_meV_per_atom": 96, "magnetic_order": "antiferromagnetic"}, "notes_on_the_results": {"notes": ["By Löwdin's projections, Ga's p orbital along the axis of Vzz holds 1.02 electrons, and the two across it 0.73 each on average. These counts move charge from anions to cations, so they compare only between sites with like neighbours, and to about 0.03 electron. In our tests such counts followed large changes of a gradient, but not always those of about 10%.", "At Ba1, Ba2, Zn and N, a coarser mesh of k-points may change the gradient by up to a quarter, or by 0.04 × 10²¹ V/m² where it is small.", "Where the asymmetry is near 1, Vzz's sign and axis say little.", "The remaining notes are on the crystal's structure and ground state.", "In its magnetic order, a distortion strains the crystal by up to 0.3% and shifts atoms by up to 0.01 Å, which is averaged out in the structure that is given."]}, "run_times": {"this_property": ["r²SCAN+rVV10 single point with electric field gradients, 2 runs (20 atoms, spin-polarised): 2.5 min (160 k-points) and 6.2 min (336 k-points) on 16 vCPUs (Intel Xeon).", "r²SCAN+rVV10 single point (20 atoms, 160 k-points, spin-polarised): 2.9 min on 16 vCPUs (Intel Xeon).", "Together these used 3.1 vCPU-hours."]}}